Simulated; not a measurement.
{"formula": "K2BC3N3", "space_group": "Fdd2", "property": "Bader charges", "method": {"name": "r²SCAN, with Bader's analysis of the density", "program": "our DFT code", "known_error": "In our tests on over 100 crystals, our DFT code's and VASP's mean charges of an element differed by 0.01 e in the median, and by about 0.3 e at most, in perchlorates, where our DFT code's match a calculation with all the electrons."}, "notes": ["A Bader charge is not an oxidation state: in a salt it's usually smaller, and in an alloy it also counts how the atoms share the space.", "Our own script averages the atoms' charges, and gives any maximum of the density on a bond between two like atoms of a non-metal or metalloid to those atoms.", "The remaining notes are on the crystal's structure and ground state.", "The gap in r²SCAN is typically 20 to 30% too narrow, by our tests."], "structure": {"cell": {"a": 10.708, "b": 13.32, "c": 8.961}, "sites": [["K", "16b", 0.0854, 0.2055, 0], ["B", "8a", 0, 0, 0.2913], ["C", "8a", 0, 0, 0.124], ["C", "16b", 0.1008, 0.4441, 0.8738], ["N", "8a", 0, 0, 0.9925], ["N", "16b", 0.0675, 0.1521, 0.6853]], "relaxed_in": "r²SCAN", "starting_structure": "a calculated one from the Materials Project"}, "values": {"mean_charges_e": {"K": 0.87, "B": 1.73, "C": 0.32, "N": -1.48}, "mean_basin_volumes_Å3": {"K": 20.9, "B": 6.7, "C": 15.0, "N": 21.8}}, "ground_state": {"method": "r²SCAN", "program": "our DFT code", "energy_above_hull_meV_per_atom": 344, "magnetic_order": "none"}, "run_times": {"this_property": ["Our DFT code, r²SCAN single point with Bader charges (18 atoms, 147 k-points): 40 s on 4 vCPUs (AMD EPYC)."]}}